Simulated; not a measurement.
{"step": "MoO2Br2* → MoOBr2* + O*", "covered_by": "N(CH3)2*, 5 in the cell, or 4.0 a nm²", "face": "tetragonal MoSi₂(112)", "about": "Part of a network of reactions for the thermal atomic layer deposition of MoSi2 on itself. The slab was cut from the crystal at rev-vdW-DF2's lattice (a = 3.215, c = 7.867 Å), and is 8.3 Å thick, with its lowest 57% of atoms held and Si outermost. In rev-vdW-DF2 it had the lowest surface energy of 19 endings of 9 low-index faces that aren't polar, each in its smallest cell, at chemical potentials midway between those of the film's equilibria with its two neighbouring solids. In rev-vdW-DF2's tests of this slab with Cl, CO and an adatom, a finer k-mesh than the energies' moved an energy of adsorption by up to 0.02 eV (1.8%), a wider cell (where the site was the same) by 0.03 eV (2.3%), and more held layers by 0.09 eV (7.4%), where the percentages are of those energies' mean size. Its outer atoms shift off their symmetric places, in patterns that lie within 0.02 eV a cell of one another. The film is taken to be this form of the crystal, though it may grow in another, or be amorphous.", "method": "Plane-wave PAW DFT in our DFT code. rev-vdW-DF2 made the structures and vibrations, from starts that learned potentials proposed, and r²SCAN+rVV10, optB88-vdW and RPBE are single points on those structures. optB88-vdW is close kin to rev-vdW-DF2, so their agreement shows little. RPBE has no dispersion, so it binds large fragments too weakly, to the slab and to each other. A star marks what is adsorbed. Energies are electronic, with no zero-point energy unless they say so. PET-MAD ran with D3 dispersion. The slab is Mo24Si60, with its lowest 48 atoms held, in a cell of 1.24 nm² by 25 Å, with a dipole correction. Its k-mesh is 2×2 shifted for structures and 3×3 for energies, which are extrapolated from a Gaussian smearing of 0.2 eV. Each energy had a search for lower electronic states. rev-vdW-DF2's also tested for a magnet, and the other methods have spin only where it found one. In a bond or a structure the slab's atoms are marked (s) and the layer's (l), and z is from the slab's highest atom under the layer alone. Atoms count as bonded within 1.22 times the sum of their covalent radii plus 0.1 Å, and hollows of different stacking aren't told apart. Wavenumbers are with the slab held still, so by the reduced mass the stretch of a bond to one of its atoms is too low, by up to about half where that atom is much the lighter. The layer is held still too, so the stretch of a heavy atom's bond to one of its light atoms can be several times too low. The layer's copies are spectators, and whatever the equation names is added to them. Every structure has that same count, which stay whole on the slab but are arranged anew, and its energy is taken against the layer alone, as its own search arranged it, which needn't be the lowest way. What is added can squeeze the spectators into the rest of a small cell, which can cost more than on a wide face at this coverage. Only a metal atom that is added, bare or in a complex, may bond to spectators, and not if one of its ligands is their like. Any other bond to one counts as another species, and so as another step. Whether such a layer would form, or last at a process's temperature, isn't tested here. Each reactant and product is at its lowest found, in a cell of its own with the whole layer. But MoO2Br2* was sought by landing the free molecule, so a lower form may lie behind a barrier. A path may pass through such a form, and the values still count from the given one.", "the_layer_alone_in_rev-vdW-DF2": {"copies_by_their_bonds": {"N to 1 Si": 5}}, "search": "The learned potential PET-MAD began 18 scans and 40 guesses with the bonds half made, tried tops in 64 further arrangements of the spectators, and refined the lowest. DFT tried 2 of its lowest paths, and a lower one may exist. Moves between sites, of the spectators too, are taken to be faster than the step.", "known_errors": ["Against 15 barriers of small molecules on Ru, Rh, Ir and NiAl, derived from measurements (three are those of functionals that match molecular beams, one of them RPBE), the mean absolute error was 0.41 eV (46% of the mean size) in rev-vdW-DF2, 0.50 (55%) in r²SCAN+rVV10, 0.35 (39%) in optB88-vdW and 0.16 (18%) in RPBE. On average rev-vdW-DF2 put the 7 from the gas 0.56 eV (77%) too low, the 5 splittings on the surface 0.29 eV (31%) too low and the 3 recombinations 0.28 eV (22%) too high. In rev-vdW-DF2, 29 differences between them of over 0.2 eV (0.87 on average) were 58% off, and 86% had the right sign. So rev-vdW-DF2 missed our pass mark (0.2 eV and 25%, with differences under 50% off and 85% right in sign). RPBE met it. Trends between faces are barely tested. No measured case had a halogen, a precursor or a large ligand, or was on Mo or a silicide.", "In all 26 whole reactions that were checked against tabulated enthalpies (of metal halides, carbonyls and RuO₄), all four methods put the way from the gaseous precursor to the film too far uphill, by a mean 1.6 to 1.9 eV a molecule (47% to 57% of the mean size). Their spread doesn't show this error, and how it's shared among the steps is unknown.", "That check is of clean faces. Among spectators only two values were checked, water's binding among O on Ru and CO's barrier to burning among O on Rh (with 0.44 of a layer, against the measured 0.5), and the mean absolute error was 0.18 eV (20% of the mean size) in rev-vdW-DF2, 0.33 (37%) in r²SCAN+rVV10, 0.18 (21%) in optB88-vdW and 0.27 (30%) in RPBE. These are too few for a pass.", "A lower arrangement may exist. A fragment that is no step's reactant has seldom had such a start.", "Of 161 random states and tops on covered faces, a search twice as long from another seed found one lower by over 0.1 eV for 29 (18%), by 1.12 eV at most, and only a higher one for 25. It found one for 1 of the 2 that had none.", "In 14 random cases with no spin in the narrower cells, VASP's r²SCAN+rVV10 gave the saddles' heights over their two ends within 0.008 eV of this program's on average (1.0% of their mean size), and 0.04 eV at worst."], "outcome": "The top is a saddle that was converged on DFT's forces, with a negative curvature along its mode. DFT relaxations from its two sides gave the structures before and after it. Those could stop at 0.05 eV/Å, so either may be a shelf and no true minimum.", "top_above_the_reactants_eV": {"covered": {"rev-vdW-DF2": 0.32, "r²SCAN+rVV10": 0.3, "optB88-vdW": 0.31, "RPBE": 0.31, "range": "0.02 eV, 6% of their mean size (0.02 eV without RPBE)"}, "clean": {"rev-vdW-DF2": 0.28, "r²SCAN+rVV10": 0.01, "optB88-vdW": 0.36, "RPBE": 0.4}}, "top_above_the_free_molecule_eV": {"covered": {"rev-vdW-DF2": -2.25, "r²SCAN+rVV10": -2.89, "optB88-vdW": -2.4, "RPBE": 0.49, "range": "3.38 eV, 168% of their mean size (0.64 eV without RPBE)", "signs": "differ, but only by RPBE's"}, "clean": {"rev-vdW-DF2": -2.76, "r²SCAN+rVV10": -3.32, "optB88-vdW": -2.74, "RPBE": -1.03}}, "rise_of_the_top_from_the_clean_face_eV": {"rev-vdW-DF2": 0.52, "r²SCAN+rVV10": 0.43, "optB88-vdW": 0.34, "RPBE": 1.52, "range": "1.18 eV, 168% of their mean size (0.18 eV without RPBE)", "signs": "agree"}, "rates": {"about": "By transition-state theory, at kT/h over the highest in free energy of the top and the two sides, with no tunnelling, diffusion or count of equivalent paths. Where two fragments meet, a constant is per site, and is to be multiplied by both coverages. The adsorbate's atoms vibrate harmonically on a rigid slab, with imaginary modes and those under 50 cm⁻¹ raised to that, which understates the entropy of what is loosely bound. They leave out the layer's own vibrations and the entropy of its arrangements. The products apart have no energy here, so no rise to them is counted.", "°C": [200, 300, 400], "forward": {"rev-vdW-DF2_zero_point_change_to_the_top_eV": -0.02, "rev-vdW-DF2_prefactor_over_the_top_at_300_°C_per_s": "7.2e+12", "log10_rate_constant_per_s": {"rev-vdW-DF2": [9.7, 10.2, 10.7], "r²SCAN+rVV10": [9.8, 10.4, 10.8], "optB88-vdW": [9.7, 10.3, 10.7], "RPBE": [9.8, 10.3, 10.7], "range": [0.1, 0.2, 0.1], "range_without_RPBE": [0.1, 0.2, 0.1]}}, "from_the_gas": {"about": "Of an ideal gas that is trapped at every collision, and then either leaves or takes this step, on 15 sites a nm². It assumes a free way to where the path begins, which may be a ready hole in the layer, so the real chance may be orders of magnitude lower.", "collisions_per_site_and_s_at_10_Pa": [4800.0, 4300.0, 4000.0], "log10_chance_per_collision_if_the_way_in_is_free": {"rev-vdW-DF2": [0.0, 0.0, 0.0], "r²SCAN+rVV10": [0.0, 0.0, 0.0], "optB88-vdW": [0.0, 0.0, 0.0], "RPBE": [-12.3, -11.2, -10.4], "range": [12.3, 11.2, 10.4], "range_without_RPBE": [0.0, 0.0, 0.0]}}}, "in_rev-vdW-DF2": {"apart": {"MoO2Br2*": "Mo to 2 Mo and 5 Si; Br to 1 Si; O to 1 Mo and 1 Si; O to 2 Si"}, "along_the_path": {"before": {"eV_against_the_top_on_the_structures_mesh": -0.29, "parting_Mo1–O5_Å": 2.19, "bonded": "Mo to 2 Mo and 5 Si; Br to 1 Si; O to 1 Mo and 1 Si; O to 2 Si"}, "top": {"eV_against_the_top_on_the_structures_mesh": 0.0, "parting_Mo1–O5_Å": 2.45, "bonded": "Mo to 2 Mo and 5 Si; Br to 1 Si; O to 1 Mo and 1 Si; O to 2 Si"}, "after": {"eV_against_the_top_on_the_structures_mesh": -0.73, "parting_Mo1–O5_Å": 3.15, "bonded": "Mo to 2 Mo and 4 Si; Br to 1 Si; O to 1 Mo and 1 Si; O to 1 Mo and 2 Si"}}, "at_the_top": {"bonds_to_the_slab_Å": {"Mo1–Si(s)": [2.53, 2.54, 2.62, 2.65, 3.04], "Mo1–Mo(s)": [3.04, 3.2], "Br3–Si(s)": [2.38], "O4–Si(s)": [1.7], "O4–Mo(s)": [2.07], "O5–Si(s)": [1.72, 1.74]}, "own_bonds_Å": {"Mo1–Br2": 2.58, "Mo1–Br3": 2.73, "Mo1–O4": 2.15, "Mo1–O5": 2.45}, "bader_charge_e": -3.07, "bader_charges_e": {"Mo1": 0.87, "Br2": -0.52, "Br3": -0.52, "O4": -1.34, "O5": -1.55}, "work_function_eV": {"the_layer_alone": 3.76, "with_it": 4.25}, "wavenumbers_cm-1": "181i 70 87 101 107 138 151 179 196 237 343 388 456 617 678", "to_the_nearest_spectators_Å": ["Br2–H(l) 2.59", "Br2–H(l) 2.63", "Br3–H(l) 2.65"], "structure_Å": "Mo1 0.00 0.00 0.57; Br2 1.12 0.08 2.89; Br3 -2.07 0.71 2.20; O4 1.41 -1.61 0.34; O5 -1.04 -2.21 0.81; Si(s) 0.03 -0.16 -1.95; Mo(s) 2.45 -0.89 -1.29; Mo(s) -0.75 2.25 -1.32; Si(s) -1.71 -1.57 -0.65; Si(s) 1.64 1.53 -0.62; Si(s) 0.49 -3.00 0.68; Si(s) -2.43 0.76 -0.15; H(l) -0.08 2.36 2.66; H(l) 2.32 -2.24 3.23; H(l) -4.15 -0.88 1.77"}}, "notes": ["In RPBE the reactant lies above the free molecule at this structure, so barriers and rates from that state mean little there."], "doubts": ["The barrier to getting through the layer from the gas has no estimate here, and may be what limits this step.", "Some of these results are doubtful; see the notes after them."], "notes_on_the_results": {"doubts": ["MoO2Br2*, with the layer, moves an atom of the slab by about 1.32 Å, so it doesn't simply lie on the face as that was cut.", "In rev-vdW-DF2 3 of 5 starts of MoO2Br2* on the clean face didn't stay as they were. The lowest of those became MoO2* + 2 Br*, 1.08 eV below the given state, which may be short-lived.", "The top, with the layer, moves an atom of the slab by about 1.18 Å, so it doesn't simply lie on the face as that was cut."]}, "run_times": ["a search for a fragment's layers with the learned potential PET-MAD (165 atoms): 3,953 s on 16 vCPUs (AMD EPYC).", "anneals by molecular dynamics, and relaxations with a learned potential, and not DFT (129 atoms): 100 s on one shared H100.", "relaxations with a learned potential, and not DFT (129 atoms): 2 s on one shared H100.", "rev-vdW-DF2 relaxation of a slab in our DFT code, 5 runs (129 atoms): 160 to 298 s each on 16 vCPUs (AMD EPYC, Intel Xeon).", "rev-vdW-DF2 single point on a slab in our DFT code, with a search for lower electronic states, 3 runs (129 to 134 atoms): 66 to 477 s each on 16 vCPUs (AMD EPYC, Intel Xeon).", "a search for a fragment's poses with the learned potential PET-MAD (89 atoms): 1,101 s on 16 vCPUs (AMD EPYC).", "a search for a step's saddles with the learned potential PET-MAD, 2 runs (89 to 134 atoms): 2,117 to 2,721 s each on 16 vCPUs (AMD EPYC).", "a search for a fragment's poses among spectators with the learned potential PET-MAD (134 atoms): 2,078 s on 16 vCPUs (Intel Xeon).", "rev-vdW-DF2 search for a saddle and its ends in our DFT code, with the learned potential PET-MAD choosing the steps (134 atoms): 1,173 s on 16 vCPUs (Intel Xeon).", "r²SCAN+rVV10 single point on a slab in our DFT code, with a search for lower electronic states, 2 runs (129 to 134 atoms): 216 to 289 s each on 16 vCPUs (AMD EPYC, Intel Xeon).", "optB88-vdW single point on a slab in our DFT code, with a search for lower electronic states, 2 runs (129 to 134 atoms): 65 to 153 s each on 16 vCPUs (AMD EPYC, Intel Xeon).", "RPBE single point on a slab in our DFT code, with a search for lower electronic states, 2 runs (129 to 134 atoms): 55 to 151 s each on 16 vCPUs (AMD EPYC, Intel Xeon).", "rev-vdW-DF2 force constants of an adsorbate by finite differences in our DFT code (134 atoms): 397 s on 16 vCPUs (AMD EPYC)."]}